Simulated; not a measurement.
{"formula": "LiSr2SiO4F", "space_group": "P2_1/m", "property": "refractive index and optical absorption", "method": {"name": "r²SCAN by independent particles, moved to HSE06's gap, without excitons, local fields, phonons or spin–orbit coupling", "program": "dft", "known_error": "In our tests on 54 crystals with direct gaps over 1.2 eV, it missed the refractive index measured below the gap by 3% on average, while Abbe numbers were about a quarter too high, and absorption near the edge was often only half the measured."}, "notes": ["The onsets share the error of HSE06's gap. In our tests on 19 crystals other than halides to which it gave over 6 eV, HSE06 missed the measured gap, mostly an edge of absorption, by 0.65 eV on average, and was usually too narrow.", "The remaining notes are on the crystal's structure and ground state.", "The gap in r²SCAN is typically 20 to 30% too narrow, by our tests."], "structure": {"cell": {"a": 6.547, "b": 5.402, "c": 6.936, "beta": 112.52}, "sites": [["Li", "2e", 0.148, 0.25, 0.8813], ["Sr", "2e", 0.1601, 0.25, 0.3732], ["Sr", "2e", 0.6355, 0.25, 0.8996], ["Si", "2e", 0.6546, 0.25, 0.3347], ["O", "2e", 0.4032, 0.25, 0.1563], ["O", "2e", 0.6601, 0.25, 0.5693], ["O", "4f", 0.2233, 0.5069, 0.7115], ["F", "2a", 0, 0, 0]], "relaxed_in": "r²SCAN", "starting_structure": "a calculated one from the Materials Project"}, "values": {"refractive_index_at_long_wavelengths": 1.68, "electronic_permittivity": 2.82, "refractive_index_at_589_nm": 1.69, "refractive_index_at_589_nm_by_polarisation": {"along b": 1.68, "at 34° from a": 1.69, "at 12° from c": 1.71}, "birefringence_at_long_wavelengths": 0.027, "birefringence_at_589_nm": 0.028, "abbe_number": 65, "onset_of_direct_absorption_at_1_per_μm_eV": 7.43, "onset_above_band_gap_eV": 0.7, "onset_of_direct_absorption_at_10_per_μm_eV": 7.87, "direct_absorption_at_589_nm_per_μm": 0, "efficiency_of_an_ideal_solar_cell_0.5_μm_thick_by_direct_absorption_percent": 0.0}, "ground_state": {"method": "r²SCAN", "program": "dft", "energy_above_hull_meV_per_atom": 5, "magnetic_order": "none"}, "notes_on_the_results": {"notes": ["Every transition is moved up by 0.95 eV, which makes the least direct gap 6.81 eV, as in HSE06. The band gap in HSE06 is 6.73 eV, and without phonons nothing is absorbed between the two.", "The transition across r²SCAN's least direct gap, at Γ, is weak: its Kane energy 2|p|²/m is 0.04 eV, as a mean over polarisations. The first transition at that point whose mean Kane energy is 1 eV or more lies 0.60 eV higher.", "Direct absorption that is under 1 per μm, but can still matter in a thick piece, begins at the least direct gap of 6.81 eV.", "Some polarisation reaches 1 per μm at 7.39 eV, and at 7.70 eV all of them do, a spread of 0.31 eV. The first polarisation lies along b and the last nearly perpendicular to the ab plane, 90° apart.", "Up to 14 eV, the mean ε₂, smoothed, has a peak of 3.9 at 10.0 eV."]}, "run_times": {"this_property": ["HSE06 single point with band energies (18 atoms, 24 k-points, bands at 4 k-points): 18 s on 16 vCPUs (AMD EPYC).", "r²SCAN single point with independent-particle optics, 2 runs (18 atoms, 72 k-points): 22 s (1 k-point for the optics, 56 empty bands) and 5.3 min (74 empty bands) on 4 vCPUs (AMD EPYC).", "Together these used 28 vCPU-minutes."]}}